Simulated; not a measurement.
{"formula": "Zr3RhGa3Ge2", "space_group": "P-62m", "property": "optical response and colour of a metal", "method": {"name": "r²SCAN", "program": "dft", "known_error": "In our tests on 21 metals, its reflectance near 633 nm missed the measured one by 4 percentage points in the median, but by 19 to 28 in copper, TiN and AuAl₂, and in an earlier test by 38 in VN."}, "notes": ["The spectrum is that of independent particles, without local fields or spin–orbit coupling. The free electrons' damping isn't calculated, but taken as 0.1 eV. The transitions between bands are smeared by 0.1 eV, and their lifetimes, which would smooth peaks and dips, are left out.", "A reflectance is a flat surface's at normal incidence, and the colour is that of its mirror reflection in daylight. They and ε are means over polarisations. The film is free-standing and has that mean ε, and the sunlight is AM1.5G. The sphere is far smaller than the wavelength, and a value for a range is a mean over photon energy. The dip is the lowest clear local minimum from 390 to 750 nm, and its place is only rough.", "These are the figures of the magnetic order that is given, and can change much with that order. The plasma energy and colour can be far off if the moments are false.", "The lowest plasmon is taken as the first energy at which ε₁ rises through zero with an ε₂ under 2, or under 5 if that zero is sharp. The strongest peak of energy loss can lie far higher. Over 8 eV ε₁ often grazes zero, so the plasmon can be many eV wide, and another zero could have counted. Its energy hasn't been tested against measurement."], "caution": "The crystal's structure or ground state is in some doubt; see the notes after the results.", "structure": {"cell": {"a": 6.708, "c": 3.978}, "sites": [["Zr", "3f", 0.4203, 0, 0], ["Rh", "1a", 0, 0, 0], ["Ga", "3g", 0.7613, 0, 0.5], ["Ge", "2d", "1/3", "2/3", 0.5]], "relaxed_in": "r²SCAN", "starting_structure": "a calculated one from the Alexandria database"}, "values": {"unscreened_plasma_energy_of_free_electrons_eV": 2.87, "least_unscreened_plasma_energy_over_polarisations_eV": 2.26, "polarisation_of_plasmon_and_onset": "across c", "lowest_plasmon_eV": 16.85, "interband_onset_eV": null, "reflectance_percent": {"450 nm": 50, "550 nm": 48, "633 nm": 53, "650 nm": 53}, "permittivity_at_633_nm": {"ε1": 5.3, "ε2": 23}, "dip_in_reflectance": {"wavelength_nm": 520, "reflectance_percent": 47}, "interband_ε2": {"0.5 eV": 52, "0.75 eV": 40, "1 eV": 29, "1.25 eV": 24, "1.5 eV": 23, "2 eV": 22, "3 eV": 20, "5 eV": 13}, "colour_CIELAB": {"L*": 76, "a*": 4, "b*": -1, "C*": 4}, "sunlight_absorbed_by_an_opaque_piece_percent": 46, "daylight_through_a_10_nm_film_percent": 23, "width_of_hyperbolic_range_eV": 0.0, "absorption_of_a_small_sphere_in_water_um2_per_um3": {"400 to 700 nm": 10, "700 to 1350 nm": 4.5}, "mean_interband_ε2_from_800_to_2500_nm": 32}, "ground_state": {"method": "r²SCAN", "program": "dft", "energy_above_hull_meV_per_atom": 101, "magnetic_order": "ferromagnetic", "kind_of_order_is_decided_in_this_method": false}, "notes_on_the_results": {"notes": ["The free electrons' plasma energy is 2.87 eV (3.1 across c and 2.3 along c). The plasmon is given for light polarised across c, where the crystal conducts best. That polarisation's ε₁ first rises through zero at 1.14 eV, but with an ε₂ of 26 that is too damped to count as a plasmon. The lowest zero that is sharp, or has little loss, is the plasmon at 16.85 eV.", "For light polarised across c, the ε₂ of the transitions between bands is already over 1 at 0.3 eV, the lowest energy that is looked at, so no onset is given. A clear window, in which it stays under 1 just above the plasmon, is looked for only where the plasmon lies under 5 eV.", "At 633 nm, depending on the polarisation, it reflects 51% across c and 56% along c, a contrast of 4 points by the unrounded values.", "The absorption of a small sphere of it in water has no strong, clear peak between 0.5 and 5 eV, but rises to 41 μm² per μm³ by 5 eV. The sphere's plasmon needs ε₁ near −3.5 and a small ε₂.", "From 0.40 eV to 1.14 eV, ε₁ is negative for one polarisation and positive for another, and that is the widest of several such stretches. But to count as hyperbolic it has to be larger in size than ε₂ in both, and no such range is 0.05 eV wide. Within that stretch it comes nearest at 0.96 eV, where ε is −7.8 + 36i across c and 23 + 23i along c.", "The remaining notes are on the crystal's structure and ground state.", "The magnetic order is undecided, since the lowest states are too close to rank with confidence. DFT often gives a metal weak moments that the real one lacks, so this one's may not be real."]}, "run_times": {"this_property": ["r²SCAN single point with independent-particle optics (9 atoms, 832 k-points, 129 bands, k·p interpolation between the k-points, spin-polarised): 3.4 min on 4 vCPUs (AMD EPYC)."]}}